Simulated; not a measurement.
{"formula": "Na2Sr5Cl12", "space_group": "C2/m", "property": "spin–orbit splittings at the band edges", "method": {"name": "r²SCAN with spin–orbit coupling", "program": "dft", "known_error": "In our tests on 11 semiconductors with no atom heavier than tellurium, r²SCAN's split-off energies were typically 5% under the measured ones (in Carrier and Wei, arXiv:cond-mat/0403409), while its gaps are usually too narrow, and its spin splittings have had only one test against measurement (Sakano et al., arXiv:1205.3005)."}, "notes": ["The bands, and so the gap, were made self-consistent with spin–orbit coupling, with no atom moved.", "The crystal has an inversion, which with time reversal keeps every level twofold, so no band's spins are split.", "Coordinates of k are in the reciprocal axes of the conventional cell.", "The remaining notes are on the crystal's structure and ground state.", "The gap of a halide in r²SCAN+rVV10 is typically 25 to 35% too narrow, by our tests."], "structure": {"cell": {"a": 16.076, "b": 7.398, "c": 9.399, "beta": 106.99}, "sites": [["Na", "4g", 0, 0.238, 0], ["Sr", "2c", 0, 0, 0.5], ["Sr", "4i", 0.3086, 0, 0.6525], ["Sr", "4i", 0.3177, 0, 0.1561], ["Cl", "4i", 0.0219, 0, 0.8018], ["Cl", "4i", 0.497, 0, 0.7827], ["Cl", "8j", 0.1531, 0.2516, 0.5677], ["Cl", "8j", 0.1755, 0.2606, 0.0981]], "relaxed_in": "r²SCAN+rVV10", "starting_structure": "a calculated one from the Alexandria database"}, "values": {"r²SCAN_gap_without_the_coupling_eV": 5.41, "r²SCAN_gap_with_the_coupling_eV": 5.4, "valence_top_at": "zone-boundary point k = (1, 0, 0)", "conduction_bottom_at": "Γ", "valence_spin_splitting_meV": 0, "valence_spin_splitting_coefficient_α_eV_Å": 0, "conduction_spin_splitting_meV": 0, "conduction_spin_splitting_coefficient_α_eV_Å": 0}, "ground_state": {"method": "r²SCAN+rVV10", "program": "dft", "energy_above_hull_meV_per_atom": 58, "magnetic_order": "none"}, "notes_on_the_results": {"notes": ["Without the coupling, neither edge is a threefold level that lies clear of the other bands, so no split-off energy is given."]}, "run_times": {"this_property": ["r²SCAN single point (19 atoms, 3×3×3 k-mesh): 21 s on 4 vCPUs (Intel Xeon).", "r²SCAN single point (19 atoms, 75 k-points): 16 s on 16 vCPUs (Intel Xeon).", "r²SCAN single point with band energies, 2 runs (19 atoms, 3×3×3 k-mesh): 15 s (bands at 20 k-points) and 19 s (bands at 67 k-points) on 16 vCPUs (Intel Xeon).", "r²SCAN+SOC single point with band energies (19 atoms, 3×3×3 k-mesh, with a search for the band edges over many further k-points): 29 s on 16 vCPUs (Intel Xeon).", "Together these used 22 vCPU-minutes."]}}